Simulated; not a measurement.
{"what": "Modifying a surface, as before an etch: added Cl, on bare HfN(100)", "coverage": "4 Cl atoms in the cell, which is 4.9 per nm², or 1/2 for each (1×1) cell of the unreconstructed face", "series": "The coverage changes, through 1, 2, 4, 6, 8, 12 and 16 in the cell.", "method": "Plane-wave PAW DFT in our DFT code, with a smooth cutoff centred on 570 eV, a shifted 4×4 mesh, a dipole correction, and Gaussian smearing of 0.2 eV, extrapolated to zero. Slabs and gases were relaxed in r²SCAN+rVV10. RPBE and rev-vdW-DF2 are single points on the r²SCAN+rVV10 structures and lattice, and of those only rev-vdW-DF2 has dispersion. The cell keeps the untreated lattice, so a modified layer can be strained. Energies have no zero-point, thermal or spin–orbit terms, and none is a barrier. Each slab's energy had a search for lower electronic states, spin-polarised ones included. Each gas is the lowest of a few shapes, in each functional's own lowest spin, which needn't be the measured ground state.", "starting_surface": "Hf₃₂N₃₂, over 81.5 Å². The slab was cut from the bulk crystal, with 4 atomic layers. The lowest 2 are held at the bulk's places.", "search": "Basin hopping with short anneals, on the learned potentials PET-MAD-XS and PET-MAD-S (1.6), which have no spin, tried 7,535 structures, with the added atoms on the surface, in its bonds and beneath it. The lowest structures with other added elements were also tried here, first on a learned potential. The surface's own atoms could move, but none was added or lost. A structure didn't count if a molecule had come off, if two like added atoms had bonded, if one lay among the held atoms, or if it stood over 6 Å above the starting top. DFT calculated 11 of them and relaxed 1, with PET-MAD-S choosing the optimiser's steps. DFT ranked them without spin, apart from the few that had a search for lower states. The lowest in this cell needn't be the real surface's form, nor one that it can reach.", "known_errors": "This surface's values haven't been checked against measurements. On elemental metals, r²SCAN+rVV10 overbound 14 measured adatoms by a mean 12% of their bonds (0.41 eV), and RPBE erred by 5%. Against nine measured enthalpies of reactions among main-group gases, the bare electronic energies were off by a mean 2% (0.16 eV) in r²SCAN+rVV10, 8% in RPBE, 5% in rev-vdW-DF2 and 2% in HSE06. Against four of tungsten's fluorides, which also lack spin–orbit coupling, r²SCAN+rVV10 overbound by a mean 7% (0.9 eV). Removal energies haven't been checked against measurements, and aren't etch rates. They can jump by several eV between coverages, with how well the hole heals. Of about 1,600 whose remaining atoms another calculation also reached, a fifth were over 10% lower with the rest in its lowest known form. RPBE's removal energies can be far below the others'. In one test each on Si, TiN and HfO₂, relaxing the slabs in RPBE at its own volume raised them by 1, 5 and 19% (up to 0.65 eV), which closed under a fifth of that difference. A second search, twice as hard and from another seed, ended over 0.05 eV a cell above or below the first in 3 of 78 plain overlayers, and in 33 of 76 rebuilt layers. Those 33 differed by a median 3% of the mean reaction energy (0.04 eV), and four by over 10%. On the same structures and one k-point, VASP differed from our DFT code by a mean 0.7% in both 173 reaction energies (0.01 eV) and 100 removal energies (0.03 eV).", "doubts": ["Some of these results are doubtful; see the notes after them."], "lowest_structure_in_r²SCAN+rVV10": "The added atoms lie on the surface, and break none of its back bonds.", "reaction_energies_eV (negative is downhill)": [{"reaction": "1/2 Cl₂(g) → Cl(surface)", "mean_from_the_starting_surface": {"r²SCAN+rVV10": -3.62, "RPBE": -2.96, "rev-vdW-DF2": -3.22}, "methods_on_its_sign": "they agree", "mean_from_2_to_4_in_the_cell": {"r²SCAN+rVV10": -3.52, "RPBE": -2.84, "rev-vdW-DF2": -3.13}}, {"reaction": "Cl(g) → Cl(surface)", "mean_from_the_starting_surface": {"r²SCAN+rVV10": -4.93, "RPBE": -4.26, "rev-vdW-DF2": -4.63}, "methods_on_its_sign": "they agree"}, {"reaction": "HCl(g) → Cl(surface) + 1/2 H₂(g)", "mean_from_the_starting_surface": {"r²SCAN+rVV10": -2.66, "RPBE": -2.06, "rev-vdW-DF2": -2.36}, "methods_on_its_sign": "they agree"}], "taking_off_an_atom": {"about": "The energy to take one atom of the surface into the gas, alone or with ligands from within 5 Å. PET-MAD-S ranked up to 12 unlike atoms that have enough within that reach, mostly with only their own and the nearest others, and DFT relaxed what the easiest of those left behind. That had no further search, so each value is an upper bound on its reaction's energy in this cell. A lone atom was taken from a modified site. Bonds and moves are net changes, since a like atom can drop into the hole. Only these products were tried.", "from_this_surface": [{"leaves_as": "HfCl(g)", "its_unpaired_electrons_in_r²SCAN+rVV10": 1, "energy_eV": {"r²SCAN+rVV10": 8.24, "RPBE": 6.6, "rev-vdW-DF2": 8.06}, "methods_on_the_sign": "they agree", "bonds_cut": {"Hf–N": 5}, "its_ligands": "It had 1 of its 1 ligand already.", "atoms_tried": 2, "largest_move_of_the_rest_Å": 0.15, "doubts": ["Some of these results are doubtful; see the notes after them."], "notes_on_the_results": {"doubts": ["It's magnetic in r²SCAN+rVV10 (1.0 μB over all atoms) but hardly or not at all in RPBE, so that may be r²SCAN's known excess of magnetism."]}}, {"leaves_as": "HfCl₄(g)", "its_unpaired_electrons_in_r²SCAN+rVV10": 0, "energy_eV": {"r²SCAN+rVV10": 6.78, "RPBE": 4.4, "rev-vdW-DF2": 6.11}, "methods_on_the_sign": "they agree", "bonds_cut": {"Hf–N": 5, "Hf–Cl": 4}, "its_ligands": "It had none of its 4 ligands, and took 4 from other atoms.", "atoms_tried": 1, "largest_move_of_the_rest_Å": 0.28}], "from_the_starting_surface": [{"leaves_as": "Hf(g)", "its_unpaired_electrons_in_r²SCAN+rVV10": 2, "energy_eV": {"r²SCAN+rVV10": 8.68, "RPBE": 7.59, "rev-vdW-DF2": 8.72}, "methods_on_the_sign": "they agree", "bonds_cut": {"Hf–N": 5}, "atoms_tried": 1, "largest_move_of_the_rest_Å": 0.16}]}, "the_modified_layer": {"about": "All in r²SCAN+rVV10, as means over each group. For the surface's own atoms, two numbers are the values before and after the modification. Bonds are judged by distance. A back bond joins two of the starting surface's atoms, other than H and terminal groups, and counts as broken once it's 25% longer or another atom has gone into it. ICOHP (more negative for a stronger covalent bond, and not a bond energy) and the bond order ICOBI come from our DFT code's own, still provisional projection, and compare only between bonds of the same elements. Bader's charges are left out where their basins are in doubt. Löwdin's depend on the projection, and show only trends.", "added_atoms": [{"atoms": "4 Cl, bonded to 1 Hf", "height_over_those_Å": 2.37, "Bader_charge_e": -0.66, "Löwdin_charge_e": -0.29, "Cl–Hf": {"length_Å": 2.367, "ICOHP_eV": -5.8, "ICOBI": 0.95}}], "lowest_and_highest_added_atom_over_the_starting_top_Å": [2.47, 2.47], "mean_distance_to_the_nearest_like_added_atom_Å": {"Cl": 4.51}, "the_surface's_atoms": [{"atoms": "4 Hf, bonded to 1 Cl of the added atoms", "rise_Å": 0.26, "Bader_charge_e": [2.04, 2.31], "change_of_Löwdin_charge_e": 0.13, "back_bonds_an_atom": {"before": 5.0, "kept": 5.0}, "kept_back_bonds": {"to": "N", "length_Å": [2.238, 2.283], "ICOHP_eV": [-4.08, -3.65], "ICOBI": [0.585, 0.502]}}], "broken_back_bonds_in_the_cell": 0, "the_cell's_net_and_summed_absolute_moments_μB": {"after": [0.89, 0.9], "note": "0.9 of that last sum lies on the held atoms at the slab's back, and not in the modified layer."}}, "levels_eV": {"work_function_before_and_after": {"r²SCAN+rVV10": [2.45, 5.3], "RPBE": [2.22, 5.16], "rev-vdW-DF2": [2.84, 5.48]}, "its_change": {"r²SCAN+rVV10": 2.85, "RPBE": 2.94, "rev-vdW-DF2": 2.64}}, "other_structures": {"others_that_r²SCAN+rVV10_relaxed_to_within_0.01_to_0.2_eV_a_cell": 0}, "structure": {"about": "Relaxed in r²SCAN+rVV10, in Cartesian Å, and without its 32 deepest atoms.", "cell": [[9.03, 0.0, 0.0], [0.0, 9.03, 0.0], [0.0, 0.0, 26.0]], "added": ["Cl 0.00 4.52 11.32", "Cl 0.00 0.00 11.32", "Cl 4.52 4.52 11.32", "Cl 4.52 0.00 11.32"], "others": ["Hf 0.00 4.52 8.95", "Hf 0.00 0.00 8.95", "Hf 4.51 4.51 8.95", "Hf 4.51 0.00 8.95", "N 2.26 0.00 8.73", "N 4.51 2.26 8.73", "N 6.77 4.51 8.73", "N 0.00 6.77 8.73", "N 0.00 2.26 8.73", "N 2.26 4.51 8.73", "N 4.51 6.77 8.73", "N 6.77 0.00 8.73", "Hf 2.26 6.77 8.70", "Hf 2.26 2.26 8.70", "Hf 6.77 6.77 8.70", "Hf 6.77 2.26 8.70", "N 0.00 4.51 6.61", "N 0.00 0.00 6.61", "N 4.52 4.51 6.61", "N 4.52 0.00 6.61", "N 2.26 6.77 6.58", "N 2.26 2.26 6.58", "N 6.77 6.77 6.58", "N 6.77 2.26 6.58", "Hf 6.77 4.52 6.49", "Hf 0.00 6.77 6.49", "Hf 6.77 0.00 6.49", "Hf 0.00 2.26 6.49", "Hf 2.26 4.52 6.49", "Hf 4.51 6.77 6.49", "Hf 2.26 0.00 6.49", "Hf 4.51 2.26 6.49"]}, "notes_on_the_results": {"doubts": ["It's magnetic in r²SCAN+rVV10 (0.9 μB over all atoms) but hardly or not at all in RPBE, so that may be r²SCAN's known excess of magnetism."]}, "run_times": ["r²SCAN+rVV10 relaxation of the starting surface in our DFT code, with other functionals' single points (64 atoms): 7,246 s on 16 vCPUs (Intel Xeon).", "r²SCAN+rVV10 relaxations of a gas in our DFT code, with other functionals' single points, 7 runs (1 to 5 atoms): 29 to 4,116 s each on 8 vCPUs (AMD EPYC, AMD EPYC 9755, Intel Xeon).", "relaxations with the treatment undone, on the learned potential PET-MAD-S (1.6): 19 s on 32 vCPUs (AMD EPYC 9755).", "r²SCAN+rVV10 relaxations of the surfaces that products leave behind, in our DFT code, with other functionals' single points, 3 runs (63 to 66 atoms): 1,274 to 3,396 s each on 32 vCPUs (AMD EPYC, AMD EPYC 9755).", "basin hopping on the learned potentials PET-MAD-XS and PET-MAD-S (1.6), 2 runs (68 atoms): 552 to 597 s each on 16 vCPUs (AMD EPYC).", "r²SCAN+rVV10 relaxations of a coverage's candidates in our DFT code, with other functionals' single points (68 atoms): 3,323 s on 32 vCPUs (AMD EPYC).", "relaxations with a learned potential, and not DFT, 3 runs (68 atoms): 1 s each on one shared H100."]}